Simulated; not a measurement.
{"formula": "La3IrAg2", "space_group": "Cmmm", "property": "electric field gradients and quadrupole couplings", "method": {"name": "r²SCAN", "program": "dft", "known_error": "These runs use's own PAW data, which differ from the ground state's."}, "notes": ["The gradients are for atoms at rest. Vzz is the tensor's principal value of largest size. A coupling is the size of eQVzz/h, for the isotope's tabulated quadrupole moment Q (Stone, IAEA, INDC(NDS)-0833, 2021). A site's number counts its element's sites in the structure's order.", "Spin–orbit coupling is left out, which can move the gradients at and beside Ir. In our tests it moved some heavy elements' by next to nothing, and Bi's in Bi₂Se₃ by over half."], "caution": "Some of these results are doubtful; see the notes after them.", "structure": {"cell": {"a": 5.195, "b": 15.676, "c": 7.637}, "sites": [["La", "4k", 0, 0, 0.2387], ["La", "8n", 0, 0.3212, 0.2215], ["Ir", "4i", 0, 0.1475, 0], ["Ag", "2b", 0.5, 0, 0], ["Ag", "2c", 0.5, 0, 0.5], ["Ag", "4j", 0, 0.1661, 0.5]], "relaxed_in": "r²SCAN", "starting_structure": "a calculated one from the Alexandria database"}, "values": {"sites": {"La1": {"Vzz_1e21_V_per_m2": -1.85, "asymmetry": 0.2, "isotope": "139La", "quadrupole_coupling_size_MHz": 9.23, "highest_NQR_line_MHz": 1.97}, "La2": {"Vzz_1e21_V_per_m2": -2.86, "asymmetry": 0.02, "isotope": "139La", "quadrupole_coupling_size_MHz": 14.2, "highest_NQR_line_MHz": 3.05}, "Ir": {"Vzz_1e21_V_per_m2": -6.87, "asymmetry": 0.66, "Vzz_axis": "along a", "isotope": "191Ir", "quadrupole_coupling_size_MHz": 136, "highest_NQR_line_MHz": 72.5}, "Ag1": {"Vzz_1e21_V_per_m2": -3.29, "asymmetry": 0.45}, "Ag2": {"Vzz_1e21_V_per_m2": 5.63, "asymmetry": 0.51}, "Ag3": {"Vzz_1e21_V_per_m2": -2.85, "asymmetry": 0.17}}}, "ground_state": {"method": "r²SCAN", "program": "dft", "energy_above_hull_meV_per_atom": 56, "magnetic_order": "none"}, "notes_on_the_results": {"notes": ["By Löwdin's projections in the DFT code, Ir's d orbitals hold 8.08 electrons, and dxy + dx²−y² − (dxz + dyz)/2 − dz² is 0.00, with z along the axis of Vzz. These counts move charge from anions to cations, so they compare only between sites with like neighbours, and to about 0.03 electron. A positive imbalance makes Vzz more positive, but uneven p orbitals, which aren't counted, often outweigh it.", "The gradient at Ir is less sure than the known error says.", "At La1, La2, Ag1, Ag2 and Ag3, a coarser mesh of k-points may change the gradient by up to a quarter, or by 0.04 × 10²¹ V/m² where it is small."]}, "run_times": {"this_property": ["r²SCAN single point with electric field gradients (12 atoms, 576 k-points): 2.3 min on 4 vCPUs (Intel Xeon).", "r²SCAN single point with electric field gradients on a coarser k-mesh as a check (12 atoms, 320 k-points): 1.8 min on 4 vCPUs (Intel Xeon).", "r²SCAN single point (12 atoms, 320 k-points): 19 s on 16 vCPUs (AMD EPYC).", "Together these used 22 vCPU-minutes."]}}